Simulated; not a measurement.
{"formula": "Zr2Ir3Si4", "space_group": "Cmce", "property": "optical response and colour of a metal", "method": {"name": "r²SCAN", "program": "dft", "known_error": "In our tests on 21 metals, its reflectance near 633 nm missed the measured one by 4 percentage points in the median, but by 19 to 28 in copper, TiN and AuAl₂, and in an earlier test by 38 in VN."}, "notes": ["The spectrum is that of independent particles, without local fields or spin–orbit coupling. The free electrons' damping isn't calculated, but taken as 0.1 eV. The transitions between bands are smeared by 0.1 eV, and their lifetimes, which would smooth peaks and dips, are left out.", "A reflectance is a flat surface's at normal incidence, and the colour is that of its mirror reflection in daylight. They and ε are means over polarisations. The film is free-standing and has that mean ε, and the sunlight is AM1.5G. The sphere is far smaller than the wavelength, and a value for a range is a mean over photon energy.", "The lowest plasmon is taken as the first energy at which ε₁ rises through zero with an ε₂ under 2, or under 5 if that zero is sharp. The strongest peak of energy loss can lie far higher. Over 8 eV ε₁ often grazes zero, so the plasmon can be many eV wide, and another zero could have counted. Its energy hasn't been tested against measurement."], "values": {"unscreened_plasma_energy_of_free_electrons_eV": 2.9, "least_unscreened_plasma_energy_over_polarisations_eV": 2.35, "polarisation_of_plasmon_and_onset": "along c", "lowest_plasmon_eV": 20.65, "interband_onset_eV": null, "reflectance_percent": {"450 nm": 45, "550 nm": 49, "633 nm": 52, "650 nm": 52}, "permittivity_at_633_nm": {"ε1": 5.3, "ε2": 19}, "interband_ε2": {"0.5 eV": 49, "0.75 eV": 35, "1 eV": 31, "1.25 eV": 25, "1.5 eV": 24, "2 eV": 18, "3 eV": 12, "5 eV": 11}, "colour_CIELAB": {"L*": 75, "a*": -1, "b*": 5, "C*": 5}, "sunlight_absorbed_by_an_opaque_piece_percent": 48, "daylight_through_a_10_nm_film_percent": 25, "width_of_hyperbolic_range_eV": 0.0, "absorption_of_a_small_sphere_in_water_um2_per_um3": {"400 to 700 nm": 13, "700 to 1350 nm": 4.4}, "mean_interband_ε2_from_800_to_2500_nm": 31}, "structure": {"cell": {"a": 5.491, "b": 14.29, "c": 6.962}, "sites": [["Zr", "8f", 0, 0.0981, 0.3997], ["Ir", "4a", 0, 0, 0], ["Ir", "8e", 0.25, 0.2681, 0.25], ["Si", "8e", 0.25, 0.4366, 0.25], ["Si", "8f", 0, 0.1779, 0.0249]], "relaxed_in": "r²SCAN", "starting_structure": "a calculated one from the Alexandria database"}, "ground_state": {"method": "r²SCAN", "program": "dft", "energy_above_hull_meV_per_atom": 14, "magnetic_order": "none"}, "notes_on_the_results": {"notes": ["The free electrons' plasma energy is 2.90 eV (2.5 along a, 2.3 along b and 3.6 along c). The plasmon is given for light polarised along c, where the crystal conducts best. That polarisation's ε₁ first rises through zero at 0.46 eV, but with an ε₂ of 83 that is too damped to count as a plasmon. The lowest zero that is sharp, or has little loss, is the plasmon at 20.65 eV.", "For light polarised along c, the ε₂ of the transitions between bands is already over 1 at 0.3 eV, the lowest energy that is looked at, so no onset is given. A clear window, in which it stays under 1 just above the plasmon, is looked for only where the plasmon lies under 5 eV.", "At 633 nm, by axis, ε is 12 + 14i along a, 9.8 + 26i along b and −5.8 + 17i along c. Depending on the polarisation, it reflects 42% along a, 54% along b and 59% along c, a contrast of 16 points by the unrounded values.", "The absorption of a small sphere of it in water has no strong, clear peak between 0.5 and 5 eV, but rises to 36 μm² per μm³ by 5 eV. The sphere's plasmon needs ε₁ near −3.5 and a small ε₂.", "From 1.02 eV to 2.46 eV, ε₁ is negative for one polarisation and positive for another, and that is the widest of several such stretches. But to count as hyperbolic it has to be larger in size than ε₂ in both, and no such range is 0.05 eV wide. Within that stretch it comes nearest at 1.88 eV, where ε is 12 + 13i along a, 12 + 25i along b and −7.6 + 19i along c."]}, "run_times": {"this_property": ["r²SCAN single point with independent-particle optics (18 atoms, 216 k-points, 108-point k-mesh for the optics, 225 bands, k·p interpolation between the k-points): 52 s on 16 vCPUs (AMD EPYC)."]}}